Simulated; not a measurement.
{"material": "amorphous SiO₂/largely crystalline HfO₂ with an oxide layer of 75% Sc and 25% Mo", "family": "dipole layers between amorphous silica and largely crystalline hafnia", "design": {"dopant": "Sc", "codopant": "Mo", "share": 25}, "added_cations_1e14_per_cm2": {"Mo": 1.81, "Sc": 5.44}, "method": "Learned potentials made this structure. NEP89 quenched the two films, and PET-MAD relaxed them, and then, with every mass set to 25 u, melted the middle of the stack at 5000 K, held it at 3200 K for 4.5 ps, cooled it to 1400 K in 9 ps and then to 100 K, and relaxed it. r²SCAN at 500 eV (PAW, Γ point, dipole correction) then relaxed it for up to 12 steps, towards 0.12 eV/Å. Atoms tagged 0 stayed where the potentials put them, and those tagged 2 moved as one body. The undoped stacks' and crystalline oxides' values were calculated beforehand in the DFT code, with the same PAW files. A threshold shift is the vacuum step of a blank, which is the same stack with a layer of HfO₂, less this stack's.", "check_against_measurements": "This method missed its check: for six elements, differences between mean shifts were 0.32 V off, where 0.25 was allowed and predicting no change gives 0.44. That supports a large change's direction, and not its size. The other quantities are unchecked. No measured shift was compared for Mo. Measured with Sc alone, in other stacks: −0.05 V for a whole film of its oxide, with fixed charge taken out (Adachi et al., ECS Transactions 11(4), 157, 2007).", "limits": "There is no silicon channel, gate metal or fixed charge, and the layer was put at the interface by hand. The potentials have no explicit long-range electrostatics. PET-MAD's energies favour large dipoles more than r²SCAN's do, so it probably exaggerates differences between layers. The slab's free faces can set its gap. The melt's height is fixed by an assumed volume for each oxide, which the added thickness mostly repeats.", "note": "This is one small glass. Its step scatters from glass to glass by 0.6 to 1.2 V, depending on the layer, so only the mean of many is a prediction. A state's shares are as the DFT code divides it among the atoms, and another division would give other shares.", "zero_of_the_shifts": "The blank only adds HfO₂ to HfO₂, which should shift nothing, yet its vacuum step lies 0.26 ± 0.05 V from that of the stack with no layer, for an unknown cause. So the zero of these shifts is unsure by about that much, and those from the blank were mostly more negative than the measured ones. This layer's mean shift is negative from the blank and positive from the stack with no layer, so the calculation doesn't show which way it moves a threshold.", "threshold_shift_of_all_cells_V": {"mean": -0.052, "standard_error": 0.078, "cells": 125, "mean_from_the_stack_with_no_layer": 0.204}, "r2SCAN": {"vacuum_step_hafnia_less_silica_eV": -1.857, "slab_gap_eV": 3.036, "highest_filled_state_shares": {"Si": 0.05, "O": 0.94, "Hf": 0.0, "Mo": 0.0, "Sc": 0.01}, "lowest_empty_state_shares": {"Si": 0.01, "O": 0.39, "Hf": 0.02, "Mo": 0.55, "Sc": 0.03}, "threshold_shift_V": -0.165, "largest_force_left_eV_per_angstrom": 0.114, "dopants": {"Mo": {"effective_coordination_number": 3.94, "oxygen_bond_angstrom": 1.777, "share_of_its_oxygens_on_Si": 0.33, "share_of_its_oxygens_on_Hf": 0.22}, "Sc": {"effective_coordination_number": 4.65, "oxygen_bond_angstrom": 2.041, "share_of_its_oxygens_on_Si": 0.43, "share_of_its_oxygens_on_Hf": 0.35}}, "Si_O_Si_bridges": 42, "oxygens_on_one_Si": 12, "O_O_bonds": 0}, "structure_from_the_learned_potentials": {"cell_angstrom": [10.5, 10.5, 29.0], "elements": "Si O Si O Si O Si Si O O O Si O Si O O O Si O O O O Si O Si O O O O Si O O O O O O Si Si Si Si Si O O O O O Si O O O O O O O O O Si O O O Si Si O O O Si O Si O O Si Si O O Hf Hf O O Hf O Hf O O O O Hf Hf O Hf O Hf O O Hf O O O O O Hf O Hf O O O O Hf O O O O Hf O O Hf O O Hf Hf O O Hf O Hf Hf O Hf O O O Hf O O O Hf O O O O O O Hf Hf O Mo Mo Sc O O O O O Sc O O Sc O O O O O Sc Sc O O Sc O", "tags": "01010000111111011111110110011001001011101000011110000010000101001101001012122112212112211222111221112121111122121111221112221212122122122212122211111111111111111111111", "positions_angstrom": [[3.743, 9.258, 7.186], [4.456, 4.109, 10.877], [0.996, 9.025, 6.345], [4.462, 1.504, 10.689], [5.669, 6.847, 7.352], [3.729, 0.395, 7.4], [1.188, 6.043, 6.025], [9.689, 3.949, 5.794], [8.313, 9.19, 12.713], [10.289, 7.554, 12.042], [8.504, 3.974, 12.43], [8.696, 1.238, 9.231], [0.761, 7.498, 16.549], [1.135, 3.626, 10.824], [6.398, 7.084, 8.777], [7.95, 6.557, 12.858], [5.489, 1.798, 13.159], [7.407, 5.156, 12.197], [0.219, 4.501, 9.805], [8.776, 0.022, 10.33], [5.99, 4.822, 12.861], [0.181, 2.527, 11.581], [3.985, 4.706, 6.147], [8.431, 1.355, 12.55], [5.065, 0.806, 11.996], [5.349, 4.508, 5.221], [6.988, 3.467, 7.054], [8.594, 2.573, 10.16], [3.859, 10.278, 12.382], [10.188, 5.199, 8.46], [9.614, 4.097, 7.421], [1.38, 0.078, 13.207], [8.946, 6.193, 8.744], [3.477, 3.138, 6.385], [9.032, 7.673, 15.176], [4.702, 2.614, 8.467], [4.422, 4.654, 12.43], [8.75, 7.744, 12.038], [4.002, 2.841, 9.957], [4.295, 1.884, 7.082], [9.066, 2.64, 11.712], [2.595, 9.152, 6.037], [4.532, 5.652, 7.397], [8.241, 4.316, 5.088], [0.747, 9.041, 7.955], [2.355, 2.947, 9.976], [10.294, 6.716, 15.466], [8.071, 7.838, 10.571], [0.74, 6.191, 14.244], [8.18, 1.117, 6.05], [0.695, 7.567, 5.678], [9.844, 1.242, 8.06], [0.072, 10.287, 5.856], [0.232, 5.026, 5.208], [1.484, 7.226, 9.941], [2.716, 5.594, 5.622], [6.854, 4.629, 5.903], [5.634, 1.477, 6.27], [7.288, 1.22, 8.461], [6.373, 10.452, 11.513], [9.772, 1.103, 6.408], [7.956, 10.48, 11.75], [5.046, 8.304, 6.85], [3.22, 8.6, 8.579], [7.26, 5.365, 10.598], [7.666, 6.599, 9.626], [6.85, 6.189, 6.413], [1.74, 8.643, 9.268], [0.929, 5.877, 7.636], [10.278, 2.436, 5.61], [2.347, 9.77, 12.123], [7.044, 1.832, 6.965], [5.715, 1.448, 16.476], [3.145, 3.018, 21.899], [5.523, 1.719, 18.43], [1.896, 6.51, 23.485], [5.999, 4.765, 23.909], [4.187, 6.39, 18.033], [3.19, 9.951, 19.636], [0.749, 4.761, 23.912], [1.896, 3.012, 23.485], [4.366, 1.425, 20.17], [8.394, 3.012, 21.899], [6.633, 10.225, 14.789], [4.084, 3.211, 18.092], [9.808, 8.26, 22.381], [7.146, 3.013, 23.486], [1.809, 9.725, 10.581], [2.874, 3.071, 19.749], [0.752, 8.261, 23.906], [4.558, 8.264, 22.381], [5.673, 10.014, 22.096], [4.212, 4.708, 20.349], [4.093, 4.854, 16.791], [9.417, 3.346, 18.02], [0.751, 1.263, 23.908], [8.393, 6.516, 21.899], [9.678, 1.307, 20.113], [10.2, 6.406, 18.624], [0.558, 4.641, 17.749], [3.192, 4.766, 23.857], [8.573, 6.582, 19.754], [0.422, 6.509, 22.096], [7.153, 1.058, 19.524], [4.43, 8.205, 20.179], [4.606, 10.238, 18.173], [8.34, 9.953, 19.8], [1.772, 9.971, 18.103], [0.424, 3.013, 22.095], [3.143, 10.012, 21.897], [9.618, 9.924, 18.233], [9.809, 4.761, 22.382], [2.047, 4.588, 16.345], [9.159, 4.699, 20.319], [0.552, 1.039, 18.438], [7.327, 6.082, 18.288], [8.443, 1.266, 23.857], [1.895, 10.011, 23.482], [0.46, 8.315, 18.326], [1.917, 1.126, 19.954], [1.397, 2.824, 18.24], [9.809, 1.263, 22.381], [6.001, 1.263, 23.911], [7.145, 6.514, 23.484], [8.379, 2.907, 19.715], [3.193, 8.263, 23.856], [3.217, 6.452, 19.843], [3.193, 1.264, 23.85], [9.701, 8.32, 20.259], [8.44, 4.764, 23.854], [4.558, 4.764, 22.382], [6.874, 3.335, 18.454], [8.444, 8.263, 23.857], [8.393, 10.014, 21.9], [7.785, 4.343, 16.801], [5.672, 3.013, 22.097], [3.144, 6.513, 21.899], [6.002, 8.266, 23.908], [3.103, 1.001, 15.433], [0.42, 10.012, 22.095], [7.231, 8.347, 19.567], [4.561, 1.263, 22.38], [7.147, 10.013, 23.486], [5.672, 6.515, 22.094], [1.501, 1.065, 14.817], [3.888, 7.511, 13.96], [6.726, 1.723, 14.685], [1.078, 2.699, 14.366], [0.436, 0.796, 16.197], [6.111, 8.369, 16.515], [1.874, 4.988, 19.332], [5.586, 7.705, 13.684], [1.912, 4.551, 14.22], [1.53, 4.634, 12.021], [7.964, 3.021, 15.446], [4.993, 10.072, 16.111], [2.465, 8.244, 12.731], [3.648, 3.848, 13.581], [9.673, 5.337, 16.245], [3.66, 6.168, 15.101], [5.92, 4.798, 16.197], [1.47, 6.657, 11.794], [7.268, 8.382, 14.783], [3.594, 8.879, 15.041], [1.962, 8.064, 19.633], [5.911, 7.569, 18.269], [3.674, 6.153, 12.438]]}, "structure_after_r2SCAN": {"cell_angstrom": [10.5, 10.5, 29.0], "elements": "Si O Si O Si O Si Si O O O Si O Si O O O Si O O O O Si O Si O O O O Si O O O O O O Si Si Si Si Si O O O O O Si O O O O O O O O O Si O O O Si Si O O O Si O Si O O Si Si O O Hf Hf O O Hf O Hf O O O O Hf Hf O Hf O Hf O O Hf O O O O O Hf O Hf O O O O Hf O O O O Hf O O Hf O O Hf Hf O O Hf O Hf Hf O Hf O O O Hf O O O Hf O O O O O O Hf Hf O Mo Mo Sc O O O O O Sc O O Sc O O O O O Sc Sc O O Sc O", "tags": "01010000111111011111110110011001001011101000011110000010000101001101001012122112212112211222111221112121111122121111221112221212122122122212122211111111111111111111111", "positions_angstrom": [[3.743, 9.258, 7.186], [4.505, 3.912, 10.991], [0.996, 9.025, 6.345], [4.448, 1.345, 10.597], [5.669, 6.847, 7.352], [3.729, 0.395, 7.4], [1.188, 6.043, 6.025], [9.689, 3.949, 5.794], [8.51, 9.173, 12.616], [10.404, 7.486, 11.897], [8.635, 3.981, 12.369], [8.702, 1.24, 9.208], [1.089, 7.469, 16.214], [1.186, 3.55, 10.74], [6.398, 7.084, 8.777], [8.074, 6.557, 12.788], [5.573, 1.735, 13.013], [7.519, 5.148, 12.153], [0.247, 4.494, 9.802], [8.861, 0.018, 10.277], [6.139, 4.773, 12.853], [0.224, 2.449, 11.481], [3.985, 4.706, 6.147], [8.467, 1.334, 12.491], [5.144, 0.7, 11.89], [5.349, 4.508, 5.221], [6.988, 3.467, 7.054], [8.584, 2.573, 10.134], [3.977, 10.133, 12.292], [10.188, 5.199, 8.46], [9.614, 4.097, 7.421], [1.495, -0.011, 13.084], [8.946, 6.193, 8.744], [3.477, 3.138, 6.385], [9.268, 7.557, 15.003], [4.702, 2.614, 8.467], [4.563, 4.576, 12.491], [8.883, 7.723, 11.926], [4.027, 2.743, 9.959], [4.295, 1.884, 7.082], [9.124, 2.619, 11.656], [2.595, 9.152, 6.037], [4.532, 5.652, 7.397], [8.241, 4.316, 5.088], [0.747, 9.041, 7.955], [2.388, 2.873, 9.885], [10.568, 6.649, 15.23], [8.104, 7.849, 10.52], [0.982, 6.155, 13.965], [8.18, 1.117, 6.05], [0.695, 7.567, 5.678], [9.844, 1.242, 8.06], [0.072, 10.287, 5.856], [0.232, 5.026, 5.208], [1.556, 7.172, 9.904], [2.716, 5.594, 5.622], [6.854, 4.629, 5.903], [5.634, 1.477, 6.27], [7.288, 1.22, 8.461], [6.468, 10.367, 11.412], [9.772, 1.103, 6.408], [8.041, 10.435, 11.682], [5.046, 8.304, 6.85], [3.22, 8.6, 8.579], [7.287, 5.362, 10.573], [7.668, 6.602, 9.606], [6.85, 6.189, 6.413], [1.743, 8.603, 9.244], [0.929, 5.877, 7.636], [10.278, 2.436, 5.61], [2.448, 9.671, 12.018], [7.044, 1.832, 6.965], [6.02, 1.364, 16.163], [3.616, 2.843, 21.55], [5.934, 1.604, 18.115], [2.367, 6.335, 23.137], [6.47, 4.59, 23.56], [4.634, 6.096, 17.69], [3.625, 9.78, 19.302], [1.22, 4.586, 23.563], [2.367, 2.837, 23.137], [4.83, 1.292, 19.853], [8.865, 2.837, 21.551], [6.881, 10.128, 14.515], [4.478, 3.073, 17.737], [10.279, 8.085, 22.032], [7.617, 2.838, 23.137], [1.831, 9.7, 10.521], [3.318, 2.923, 19.421], [1.222, 8.086, 23.557], [5.029, 8.089, 22.032], [6.144, 9.839, 21.747], [4.685, 4.53, 20.008], [4.493, 4.639, 16.318], [9.818, 3.154, 17.698], [1.222, 1.088, 23.56], [8.864, 6.341, 21.55], [10.106, 1.143, 19.814], [10.661, 6.281, 18.304], [0.932, 4.481, 17.531], [3.663, 4.591, 23.509], [9.026, 6.418, 19.413], [0.893, 6.334, 21.747], [7.604, 0.892, 19.135], [4.914, 8.0, 19.805], [5.006, 10.137, 17.875], [8.751, 9.781, 19.465], [2.201, 9.839, 17.793], [0.895, 2.838, 21.746], [3.613, 9.837, 21.549], [10.046, 9.774, 17.942], [10.28, 4.586, 22.034], [2.354, 4.539, 16.12], [9.645, 4.528, 19.954], [0.972, 0.897, 18.184], [7.784, 5.912, 17.956], [8.914, 1.091, 23.508], [2.366, 9.836, 23.134], [0.898, 8.202, 18.024], [2.376, 0.963, 19.662], [1.812, 2.672, 17.96], [10.28, 1.088, 22.033], [6.471, 1.088, 23.562], [7.615, 6.338, 23.136], [8.797, 2.736, 19.384], [3.664, 8.088, 23.507], [3.668, 6.249, 19.48], [3.664, 1.09, 23.502], [10.151, 8.161, 19.924], [8.911, 4.589, 23.505], [5.029, 4.589, 22.033], [7.276, 3.208, 18.166], [8.915, 8.088, 23.509], [8.864, 9.839, 21.551], [8.184, 4.178, 16.496], [6.143, 2.838, 21.748], [3.614, 6.338, 21.55], [6.472, 8.091, 23.56], [3.325, 1.056, 15.189], [0.891, 9.837, 21.747], [7.682, 8.164, 19.212], [5.032, 1.088, 22.031], [7.618, 9.838, 23.138], [6.143, 6.34, 21.746], [1.709, 1.013, 14.633], [4.085, 7.548, 13.791], [7.015, 1.626, 14.405], [1.166, 2.619, 14.178], [0.692, 0.659, 16.015], [6.378, 8.239, 16.234], [2.27, 4.81, 19.108], [5.745, 7.782, 13.365], [2.005, 4.439, 14.09], [1.71, 4.477, 11.943], [8.362, 2.816, 15.179], [5.288, 9.985, 15.833], [2.569, 8.146, 12.598], [3.912, 3.886, 13.817], [10.06, 5.208, 15.968], [4.048, 6.283, 15.004], [6.361, 4.662, 15.83], [1.587, 6.534, 11.75], [7.495, 8.26, 14.541], [3.765, 8.933, 14.854], [2.444, 7.895, 19.276], [6.306, 7.35, 17.961], [3.782, 6.039, 12.396]]}, "run_times": ["melt and quench of 2 cells with the learned potential PET-MAD, 64 runs (167 atoms): 2,486 to 5,265 s each on 4 vCPUs (AMD EPYC, Intel Xeon).", "r²SCAN relaxation, 127 runs (167 atoms): 100 to 968 s each on 16 vCPUs (AMD EPYC, Intel Xeon).", "HSE06 single point, 4 runs (167 atoms): 435 to 449 s each on 16 vCPUs (AMD EPYC)."]}